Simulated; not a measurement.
{"formula": "Rb2AuNpO6", "space_group": "I4/mmm", "property": "effective masses", "method": {"name": "r²SCAN without spin–orbit coupling or phonons, as the bare bands' conductivity masses, averaged over each edge's carriers at 300 K", "program": "The DFT code and BoltzTraP2 26.3.1"}, "notes": ["A carrier's mass is the harmonic mean over directions.", "The distance to the next band is the least at one k-point, among the states within 0.1 eV of the edge.", "Values are capped at 50 mₑ. A heavier mass is only rough, and the interpolation's noise can make it far too light.", "In reality an actinide's 5f bands are much changed by spin–orbit coupling and by correlation, which are left out, so the figures for any edge that is made of them are only a rough guide.", "Coordinates of k are in the reciprocal axes of the conventional cell.", "The remaining notes are on the crystal's structure and ground state.", "Where empty 5f levels set the gap, that in r²SCAN can be far narrower than a hybrid functional's, and we haven't tested it against measurement.", "With spin–orbit coupling a gap in r²SCAN is usually too narrow, so it needn't be nearer the real one than the gap without."], "caution": "Some of these results are doubtful; see the notes after them.", "structure": {"cell": {"a": 5.761, "c": 9.951}, "sites": [["Rb", "4d", 0, 0.5, 0.25], ["Au", "2a", 0, 0, 0], ["Np", "2b", 0, 0, 0.5], ["O", "4e", 0, 0, 0.3143], ["O", "8h", 0.2426, 0.2426, 0]], "relaxed_in": "r²SCAN", "starting_structure": "a calculated one from the Alexandria database"}, "values": {"electron_mass_mₑ": "over 50", "electron_masses_by_direction_mₑ": {"in the ab plane": "over 50", "along c": "over 50"}, "electron_density_of_states_mass_mₑ": 46, "effective_density_of_conduction_states_at_300_K_per_cm3": 7.7e+21, "conduction_bottom_at": "Γ", "distance_to_the_next_conduction_band_eV": 0.36, "hole_mass_mₑ": 1.2, "hole_masses_by_direction_mₑ": {"in the ab plane": 0.81, "along c": "over 50"}, "hole_density_of_states_mass_mₑ": 3.6, "effective_density_of_valence_states_at_300_K_per_cm3": 1.7e+20, "valence_top_at": "zone-boundary point k = (0.5, 0.5, 0)", "distance_to_the_next_valence_band_eV": 0.26}, "ground_state": {"method": "r²SCAN", "program": "dft", "energy_above_hull_meV_per_atom": 21, "magnetic_order": "none"}, "notes_on_the_results": {"notes": ["Electrons, whose edge lies at Γ: 1600 mₑ in the ab plane and 540 along c, with a harmonic mean of 960. Their density-of-states mass, with all bands and valleys, is 45.6 mₑ. At the edge's own wavevector, the next band lies 0.60 eV higher. Among the states within 0.1 eV of the edge, that vertical distance falls to about 0.36 eV.", "Holes, whose edge lies at the zone-boundary point k = (0.5, 0.5, 0): 0.81 mₑ in the ab plane and 160 along c, with a harmonic mean of 1.22. Their density-of-states mass, with all bands and valleys, is 3.59 mₑ. At the edge's own wavevector, the next band lies 0.43 eV lower. Among the states within 0.1 eV of the edge, that vertical distance falls to about 0.26 eV.", "With spin–orbit coupling the conduction bottom is at the zone-boundary point k = (0.5, 0.5, 0), so the electrons' masses may differ from these.", "The gap of these bands, 0.78 eV, is well under HSE06's with spin–orbit coupling, 1.95, so their edges may be other states than the real ones, or have other shapes."], "on_the_method": {"known_error": "We have no test on bands as narrow as its electrons', whose masses depend strongly on the functional, and whose real carriers often hop as small polarons."}}, "run_times": {"this_property": ["r²SCAN single point with band energies (10 atoms, 128 k-points, bands at 40 k-points): 18 s on 4 vCPUs (Intel Xeon).", "r²SCAN single point with band energies, 4 runs (10 atoms, 128 k-points): from 14 s (bands at 260 k-points) to 28 s (bands at 320 k-points) on 16 vCPUs (Intel Xeon), summing to 72 s.", "BoltzTraP2, band interpolation and Boltzmann transport (10 atoms, 5 bands, 496 irreducible k-points): 10 s on 4 vCPUs (Intel Xeon).", "Together these used 21 vCPU-minutes."]}}